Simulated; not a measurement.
{"formula": "CaYAlO4", "space_group": "I4mm", "property": "electronic permittivity and Born charges", "method": {"name": "HSE06 perturbation theory, with the ions held, on the structure from r²SCAN", "program": "dft", "known_error": "In our tests of HSE06 on 19 crystals without moments, the electronic permittivity was typically 2% from the measured one, and at worst 35% too low."}, "notes": ["The indices and the reflectance, at normal incidence, hold well below the gap and above the vibrations, and the polarisability is by Clausius and Mossotti's relation. A single permittivity is a mean over directions, and the single index and the reflectance follow from the mean electronic permittivity. The principal indices are listed lowest first, and the birefringence is their spread.", "Tensors have x along a and y in the plane of a and b, and a Born tensor is that of the atom at its site's listed position, with a row for each direction of the field. An element's sites are numbered in the structure's order.", "The structure's stability wasn't tested in HSE06.", "The remaining notes are on the crystal's structure and ground state.", "The gap in r²SCAN is typically 20 to 30% too narrow, by our tests."], "values": {"electronic_permittivity": 3.66, "refractive_index": 1.91, "principal_refractive_indices": [1.904, 1.904, 1.931], "birefringence": 0.027, "reflectance_below_the_gap": 0.098, "electronic_polarisability_Å3_per_formula_unit": 8.77, "electronic_permittivity_tensor": [[3.63, 0, 0], [0, 3.63, 0], [0, 0, 3.73]], "born_charges_e": [{"site": "Ca", "mean": 2.45, "tensor": [[2.31, 0, 0], [0, 2.31, 0], [0, 0, 2.72]]}, {"site": "Y", "mean": 3.71, "tensor": [[3.67, 0, 0], [0, 3.67, 0], [0, 0, 3.8]]}, {"site": "Al", "mean": 2.94, "tensor": [[2.88, 0, 0], [0, 2.88, 0], [0, 0, 3.08]]}, {"site": "O1", "mean": -2.31, "tensor": [[-1.92, 0, 0], [0, -1.92, 0], [0, 0, -3.09]]}, {"site": "O2", "mean": -2.34, "tensor": [[-2.36, 0, 0], [0, -2.36, 0], [0, 0, -2.3]]}, {"site": "O3", "mean": -2.23, "tensor": [[-2.42, 0, 0], [0, -2.16, 0], [0, 0, -2.11]]}]}, "measured": ["Measured on CaYAlO4 (I4/mmm): refractive index 1.9077 (at 589 nm, middle principal value).", "Measured on CaYAlO4 (I4/mmm): refractive index 1.929 (at 589 nm, greatest principal value)."], "structure": {"cell": {"a": 3.639, "c": 11.803}, "sites": [["Ca", "2a", 0, 0, 0], ["Y", "2a", 0, 0, 0.2847], ["Al", "2a", 0, 0, 0.6378], ["O", "2a", 0, 0, 0.4735], ["O", "2a", 0, 0, 0.8108], ["O", "4b", 0, 0.5, 0.1487]], "relaxed_in": "r²SCAN", "starting_structure": "a calculated one from the Materials Project"}, "ground_state": {"method": "r²SCAN", "program": "dft", "energy_above_hull_meV_per_atom": 16, "magnetic_order": "none"}, "run_times": {"this_property": ["HSE06 single point (7 atoms, 32 k-points): 6 s on 16 vCPUs (AMD EPYC).", "HSE06 DFPT permittivity and Born charges with their ground state (7 atoms, 32 k-points, further k-points of its own for the field's response): 14 s on 16 vCPUs (AMD EPYC).", "Together these used 5.3 vCPU-minutes."]}}